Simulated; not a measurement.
{"formula": "C24H28N4O14", "space_group": "P1", "property": "spin–orbit splittings at the band edges", "method": {"name": "r²SCAN with spin–orbit coupling", "program": "dft", "known_error": "In our tests on 11 semiconductors with no atom heavier than tellurium, r²SCAN's split-off energies were typically 5% under the measured ones (in Carrier and Wei, arXiv:cond-mat/0403409), while its gaps are usually too narrow, and its spin splittings have had only one test against measurement (Sakano et al., arXiv:1205.3005)."}, "notes": ["The bands, and so the gap, were made self-consistent with spin–orbit coupling, with no atom moved.", "Coordinates of k are in the reciprocal axes of the conventional cell."], "caution": "The crystal's structure or ground state is in some doubt; see the notes after the results.", "values": {"r²SCAN_gap_without_the_coupling_eV": 1.74, "r²SCAN_gap_with_the_coupling_eV": 1.74, "valence_top_at": "near k = (0.5, 0, −0.33)", "conduction_bottom_at": "Γ", "valence_spin_splitting_meV": 0, "valence_spin_splitting_coefficient_α_eV_Å": "under 0.05", "conduction_spin_splitting_meV": 0, "conduction_spin_splitting_coefficient_α_eV_Å": "under 0.05"}, "structure": {"cell": {"a": 5.042, "b": 7.052, "c": 17.073, "alpha": 94.23, "beta": 94.13, "gamma": 96.7}, "sites": [["C", "1a", 0, 0, 0], ["C", "1a", 0.0061, 0.5248, 0.9023], ["C", "1a", 0.0138, 0.9219, 0.1298], ["C", "1a", 0.0489, 0.5236, 0.9833], ["C", "1a", 0.1478, 0.0363, 0.0701], ["C", "1a", 0.1808, 0.4296, 0.3499], ["C", "1a", 0.1953, 0.2346, 0.4689], ["C", "1a", 0.2698, 0.777, 0.5582], ["C", "1a", 0.3129, 0.7876, 0.6396], ["C", "1a", 0.332, 0.3011, 0.5398], ["C", "1a", 0.3447, 0.506, 0.2853], ["C", "1a", 0.3477, 0.3214, 0.4052], ["C", "1a", 0.4629, 0.8669, 0.5156], ["C", "1a", 0.5487, 0.8867, 0.6769], ["C", "1a", 0.5666, 0.4217, 0.5261], ["C", "1a", 0.5815, 0.3387, 0.9097], ["C", "1a", 0.6135, 0.9004, 0.7636], ["C", "1a", 0.7008, 0.4269, 0.7782], ["C", "1a", 0.734, 0.9752, 0.6311], ["C", "1a", 0.7583, 0.8803, 0.0121], ["C", "1a", 0.7672, 0.4317, 0.8645], ["C", "1a", 0.7753, 0.905, 0.2529], ["C", "1a", 0.8529, 0.4273, 0.0235], ["C", "1a", 0.9517, 0.0355, 0.2046], ["H", "1a", 0.0175, 0.3229, 0.3228], ["H", "1a", 0.0941, 0.4321, 0.7529], ["H", "1a", 0.0541, 0.4395, 0.2041], ["H", "1a", 0.1446, 0.0848, 0.2381], ["H", "1a", 0.1286, 0.8064, 0.147], ["H", "1a", 0.1565, 0.5992, 0.8695], ["H", "1a", 0.0915, 0.6963, 0.5283], ["H", "1a", 0.1636, 0.7161, 0.6736], ["H", "1a", 0.2309, 0.5973, 0.0143], ["H", "1a", 0.2189, 0.8912, 0.7877], ["H", "1a", 0.3712, 0.3269, 0.6553], ["H", "1a", 0.4513, 0.2213, 0.0413], ["H", "1a", 0.4323, 0.2099, 0.3701], ["H", "1a", 0.3943, 0.2629, 0.8828], ["H", "1a", 0.4764, 0.4005, 0.2663], ["H", "1a", 0.4441, 0.863, 0.4518], ["H", "1a", 0.4553, 0.8886, 0.8687], ["H", "1a", 0.4702, 0.6372, 0.309], ["H", "1a", 0.5987, 0.8406, 0.2151], ["H", "1a", 0.6563, 0.166, 0.1612], ["H", "1a", 0.8209, 0.0358, 0.361], ["H", "1a", 0.8571, 0.4416, 0.6725], ["H", "1a", 0.8881, 0.7893, 0.2708], ["H", "1a", 0.8782, 0.4211, 0.0867], ["H", "1a", 0.9201, 0.0577, 0.6551], ["H", "1a", 0.8308, 0.0356, 0.5164], ["H", "1a", 0.9047, 0.5328, 0.4089], ["H", "1a", 0.9446, 0.0013, 0.886], ["O", "1a", 0.0574, 0.071, 0.9314], ["O", "1a", 0.0725, 0.5832, 0.3893], ["O", "1a", 0.1803, 0.5532, 0.2202], ["O", "1a", 0.2648, 0.2476, 0.6112], ["O", "1a", 0.372, 0.151, 0.0892], ["O", "1a", 0.4616, 0.4119, 0.7509], ["O", "1a", 0.5651, 0.8226, 0.9654], ["O", "1a", 0.5715, 0.4454, 0.4469], ["O", "1a", 0.6793, 1.0041, 0.318], ["O", "1a", 0.7501, 0.5018, 0.5728], ["O", "1a", 0.765, 0.8326, 0.0879], ["O", "1a", 0.8352, 0.2028, 0.1875], ["O", "1a", 0.853, 0.9216, 0.7907], ["O", "1a", 0.9826, 0.1161, 0.4532], ["N", "1a", 0.4117, 0.8897, 0.8092], ["N", "1a", 0.6244, 0.3354, 0.9874], ["N", "1a", 0.6866, 0.9636, 0.5529], ["N", "1a", 0.9018, 0.4377, 0.7319]], "relaxed_in": "r²SCAN+rVV10", "starting_structure": "a measured one from the Crystallography Open Database"}, "ground_state": {"method": "r²SCAN+rVV10", "program": "dft", "energy_above_hull_meV_per_atom": 219, "magnetic_order": "none"}, "notes_on_the_results": {"notes": ["Without the coupling, neither edge is a threefold level that lies clear of the other bands, so no split-off energy is given.", "Spins at the valence edge: the band's two branches lie within 1 meV of each other. Near the zone-boundary point k = (0.5, 0, −0.5) they have no splitting that is linear in k, or one with a coefficient under 0.05 eV Å.", "Spins at the conduction edge: the band's two branches lie within 1 meV of each other. Near Γ they have no splitting that is linear in k, or one with a coefficient under 0.05 eV Å.", "The remaining notes are on the crystal's structure and ground state.", "In our tests on crystals of molecules, so narrow a gap in r²SCAN+rVV10 was typically 25 to 40% narrower than HSE06's, which may itself be too narrow."]}, "run_times": {"this_property": ["r²SCAN single point, 2 runs (70 atoms): 14 s (18 k-points) and 51 s (80 k-points) on 16 vCPUs (AMD EPYC).", "r²SCAN single point with band energies, 2 runs (70 atoms, 18 k-points): 24 s (bands at 22 k-points) and 50 s (bands at 70 k-points) on 16 vCPUs.", "r²SCAN+SOC single point with band energies (70 atoms, 18 k-points, with a search for the band edges over many further k-points): 2.5 min on 16 vCPUs (AMD EPYC).", "Together these used 78 vCPU-minutes."]}}